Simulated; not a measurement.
{"material": "amorphous Ta₇₉La₂₁ oxide", "family": "amorphous high-κ oxides", "design": {"base": "Ta", "second": "La", "second_percent": 21, "third": null, "third_percent": 0, "fourth": null, "fourth_percent": 0, "nitrogen": 0}, "nominal_atomic_percent": {"La": 6.38, "O": 69.6, "Ta": 24.01}, "method": "One cell of this glass, which learned potentials quenched from the melt and DFT then relaxed. One cell's values scatter about the glass's. Springs kept the hot anions from pairing. So fast a quench leaves more disorder than a real glass has, and the composition may really crystallise or unmix. VASP then calculated the cells in r²SCAN+rVV10 at one k-point, without spin. A cell counts as relaxed if no force is over 0.15 eV/Å. A learned potential proposes how the ions follow a strain or a field, and directions in which it slides are pinned. That can leave one cell's modulus a fifth too high. The moduli are Voigt's averages, an upper bound. Neighbours are counted within 1.32 times the cation's usual distance to its three nearest anions, and their means are over the cations. The mean bond length averages each kind of bond's median. The formation energy is from the elements' crystals and molecules, whose runs had their own cutoff and k-meshes, with no correction. The electrons' responses are plain r²SCAN's. The spectrum is of independent electrons on a finer mesh, with the empty bands raised by HSE06's shift. Tauc's line is fitted where α is 30,000 to 200,000 per cm, and no gap is given where it ends well below the cells' lowest transitions. The index is at 633 nm, from ε∞ in a finite field, with that spectrum's dispersion.", "check_against_measurements": {"summary": "Against measurements on dense films and bulk glasses of oxides and oxynitrides, this method's mean error, and its root-mean-square error in a change, were: density 1% low and 5% (45 cases); Young's modulus 18% low and 21% (29 cases); index 1% high and 3% (34 cases); dielectric constant κ 3% low and 37% (76 cases); Tauc gap 13% low and 23% (31 cases, and 1 with no value). Over amorphous materials of all sorts, they were 1% high and 2% for 50 bond lengths, and 1% high and 13% for 53 coordination numbers. No formation energy or thermal conductivity was compared.", "properties": {"density": {"bar": "met", "least_change_taken_as_resolved": "12%"}, "Young's modulus": {"bar": "missed, with an error in a change of 21% (23% among films), against a bar of 11% and 64% for predicting no change", "least_change_taken_as_resolved": "26%"}, "refractive index": {"bar": "missed, with an error in a change of 4.1% among films, against a bar of 3.5% and 19% for predicting no change", "least_change_taken_as_resolved": "7%"}, "dielectric constant κ": {"bar": "missed, with an error in a change of 37% (45% among films), against a bar of 15% and 90% for predicting no change", "least_change_taken_as_resolved": "57%"}, "Tauc gap": {"bar": "missed, with an error in a change of 23%, against a bar of 9% and 39% for predicting no change", "least_change_taken_as_resolved": "26%"}, "mean bond length": {"bar": "missed, with an error in a change of 2.7% among films, against a bar of 2% and 22% for predicting no change", "least_change_taken_as_resolved": "4%"}, "mean coordination number": {"bar": "missed, with an error in a change of 13% (15% among films), against a bar of 10% and 69% for predicting no change", "least_change_taken_as_resolved": "17%"}}}, "atoms_in_the_cell": {"La": 7, "O": 68, "Ta": 23}, "density_g_per_cm3": 7.293, "youngs_modulus_gpa": 65.185, "mean_coordination": 5.9, "mean_bond_length_angstrom": 2.112, "formation_energy_ev_per_atom": -3.184, "bulk_modulus_gpa": 59.934, "shear_modulus_gpa": 24.715, "failures": [], "structure_from_the_learned_potential": {"cubic_cell_side_angstrom": 11.271, "positions_angstrom": {"La": [[6.956, 3.886, 8.919], [0.055, 3.592, 10.365], [0.025, 0.486, 5.28], [7.878, 9.831, 1.349], [2.81, 3.068, 7.867], [3.465, 9.001, 2.665], [5.739, 1.949, 1.574]], "O": [[2.752, 5.557, 9.955], [7.969, 6.344, 1.281], [0.519, 6.175, 6.459], [8.358, 4.726, 4.156], [7.952, 9.784, 3.734], [10.146, 10.564, 1.291], [0.486, 3.642, 7.843], [2.958, 8.129, 8.562], [4.835, 6.806, 10.471], [7.45, 10.724, 5.906], [2.147, 1.238, 6.46], [4.795, 1.945, 8.311], [3.04, 4.037, 1.23], [7.094, 3.098, 6.736], [7.422, 8.0, 6.052], [9.364, 10.878, 9.769], [10.188, 8.466, 10.516], [6.437, 2.083, 10.438], [3.089, 5.798, 6.901], [9.93, 8.007, 1.79], [4.889, 4.741, 8.585], [5.227, 9.126, 4.259], [10.536, 3.905, 5.274], [3.63, 2.065, 3.095], [1.38, 2.134, 4.194], [9.201, 2.556, 10.084], [9.915, 9.971, 6.713], [4.172, 1.418, 11.157], [0.888, 10.792, 10.867], [1.858, 2.18, 9.894], [1.667, 8.431, 10.971], [6.07, 5.212, 5.784], [9.952, 5.043, 8.85], [6.473, 10.675, 10.362], [5.209, 10.436, 8.223], [3.113, 6.857, 1.521], [6.789, 6.524, 3.618], [10.611, 5.736, 11.179], [5.645, 5.216, 1.02], [9.871, 1.68, 3.738], [6.874, 1.718, 4.754], [5.874, 3.803, 3.28], [5.878, 8.267, 1.381], [7.931, 0.849, 0.87], [9.303, 7.405, 4.597], [2.865, 7.613, 4.63], [0.562, 6.479, 3.896], [9.542, 1.486, 6.564], [7.387, 1.047, 8.393], [2.534, 4.673, 4.024], [8.465, 3.646, 2.025], [7.408, 8.288, 10.44], [7.93, 9.485, 8.104], [4.2, 2.938, 5.672], [7.691, 5.782, 10.081], [1.383, 1.995, 1.291], [9.725, 7.559, 8.321], [5.932, 11.143, 2.531], [2.269, 10.839, 4.261], [0.145, 3.904, 2.539], [0.524, 9.714, 8.429], [3.256, 10.919, 9.736], [5.545, 7.563, 8.203], [0.98, 8.851, 2.336], [2.978, 10.859, 1.344], [4.769, 0.311, 5.292], [8.734, 5.417, 6.675], [10.541, 9.573, 4.372]], "Ta": [[2.271, 0.804, 0.129], [2.049, 9.44, 9.5], [10.619, 4.835, 6.921], [6.122, 10.655, 4.335], [8.76, 9.187, 5.354], [6.47, 6.982, 0.228], [9.892, 9.416, 8.601], [3.67, 5.598, 0.412], [9.854, 3.454, 3.475], [8.193, 1.038, 10.308], [3.981, 6.395, 8.515], [10.853, 7.963, 3.386], [5.069, 0.661, 9.557], [2.029, 3.197, 2.768], [7.219, 5.075, 2.49], [6.371, 9.15, 8.909], [2.07, 6.118, 5.152], [7.776, 1.273, 6.564], [7.629, 6.241, 5.367], [9.471, 6.506, 9.996], [3.102, 1.088, 4.829], [11.265, 9.293, 0.69], [5.88, 3.391, 5.172]]}}, "structure_relaxed_by_dft": {"cubic_cell_side_angstrom": 11.231, "positions_angstrom": {"La": [[7.022, 3.874, 8.866], [0.073, 3.635, 10.339], [0.049, 0.451, 5.273], [7.898, 9.782, 1.357], [2.807, 3.089, 7.829], [3.47, 8.966, 2.655], [5.709, 1.922, 1.581]], "O": [[2.721, 5.517, 9.902], [7.95, 6.358, 1.269], [0.489, 6.261, 6.461], [8.266, 4.69, 4.168], [7.909, 9.755, 3.722], [10.192, 10.573, 1.288], [0.501, 3.761, 7.866], [2.987, 8.087, 8.506], [4.77, 6.834, 10.443], [7.447, 10.693, 5.889], [2.109, 1.247, 6.447], [4.773, 1.93, 8.26], [3.073, 3.99, 1.233], [7.084, 3.102, 6.67], [7.336, 8.003, 6.003], [9.338, 10.839, 9.72], [10.164, 8.47, 10.48], [6.428, 2.068, 10.404], [3.061, 5.718, 6.886], [9.889, 8.001, 1.756], [4.908, 4.706, 8.612], [5.186, 9.067, 4.289], [10.497, 3.977, 5.299], [3.621, 2.018, 3.095], [1.376, 2.096, 4.173], [9.196, 2.55, 10.087], [9.911, 9.943, 6.682], [4.169, 1.387, 11.115], [0.886, 10.752, 10.734], [1.857, 2.186, 9.839], [1.694, 8.405, 10.922], [5.977, 5.212, 5.762], [9.786, 5.0, 8.862], [6.479, 10.595, 10.314], [5.233, 10.381, 8.158], [3.091, 6.809, 1.549], [6.737, 6.515, 3.584], [10.587, 5.766, 11.145], [5.627, 5.211, 1.0], [9.799, 1.699, 3.786], [6.829, 1.692, 4.711], [5.833, 3.796, 3.225], [5.867, 8.301, 1.326], [7.903, 0.833, 0.895], [9.244, 7.365, 4.585], [2.804, 7.597, 4.636], [0.515, 6.389, 3.874], [9.53, 1.496, 6.578], [7.355, 1.046, 8.372], [2.514, 4.638, 4.018], [8.477, 3.668, 2.012], [7.479, 8.215, 10.381], [7.949, 9.397, 8.042], [4.187, 2.902, 5.639], [7.592, 5.744, 10.076], [1.364, 2.002, 1.259], [9.739, 7.494, 8.322], [5.846, 11.069, 2.528], [2.292, 10.762, 4.268], [0.151, 3.898, 2.541], [0.558, 9.648, 8.328], [3.285, 10.875, 9.675], [5.567, 7.486, 8.166], [0.985, 8.778, 2.341], [2.885, 10.795, 1.322], [4.755, 0.277, 5.354], [8.648, 5.444, 6.676], [10.494, 9.526, 4.34]], "Ta": [[2.256, 0.811, 0.089], [2.07, 9.406, 9.428], [10.548, 4.919, 6.945], [6.088, 10.601, 4.335], [8.734, 9.156, 5.347], [6.435, 6.963, 0.205], [9.893, 9.377, 8.576], [3.644, 5.574, 0.405], [9.821, 3.471, 3.508], [8.179, 1.036, 10.292], [3.977, 6.348, 8.48], [10.801, 7.902, 3.367], [5.086, 0.648, 9.496], [2.016, 3.185, 2.755], [7.196, 5.061, 2.461], [6.379, 9.09, 8.859], [2.026, 6.09, 5.147], [7.76, 1.277, 6.534], [7.536, 6.239, 5.352], [9.377, 6.517, 10.012], [3.111, 1.071, 4.83], [0.053, 9.27, 0.684], [5.859, 3.387, 5.12]]}}, "run_times": ["melt and quench on the learned potential PET-MAD-S 1.6 (with VASP's single points, to correct its pressure), 6 runs (98 to 99 atoms): 5,753 to 19,646 s each on 4 vCPUs (AMD EPYC).", "r²SCAN+rVV10 relaxation in VASP, 6 runs (98 to 99 atoms): 808 to 2,446 s each on 16 vCPUs (AMD EPYC, Intel Xeon).", "r²SCAN response to a field in VASP, 4 runs (98 to 99 atoms): 2,700 to 4,158 s each on 16 vCPUs (AMD EPYC, Intel Xeon).", "r²SCAN+rVV10 force constants in VASP, 4 runs (98 to 99 atoms): 918 to 1,286 s each on 16 vCPUs (AMD EPYC).", "r²SCAN+rVV10 elastic constants in VASP, 6 runs (98 to 99 atoms): 1,095 to 2,349 s each on 16 vCPUs (AMD EPYC, Intel Xeon).", "HSE06 levels in VASP, 4 runs (98 to 99 atoms): 361 to 589 s each on 16 vCPUs (AMD EPYC).", "r²SCAN optical spectrum in VASP, 4 runs (98 to 99 atoms): 1,024 to 1,320 s each on 16 vCPUs (AMD EPYC)."]}